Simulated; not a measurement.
{"material": "CuAu(101) on RuO₂(110) (rutile structure)", "family": "metal films on metallic oxides", "design": {"metal": "CuAu(101)", "substrate": "RuO2(110)"}, "interface": "CuAu(101) on RuO₂(110) (rutile structure)", "metal_structure": "L1₀", "model": "A clean film on a clean face, at 0 K. It is strained to a common cell with at least six of its atoms to a layer, and never to a smaller one or a multiple of that, even where the two lattices match, so it usually meets the face at many different sites. The work of adhesion is the work to part them, or twice the metal's surface energy if that is less. The contact angle follows from it by the Young–Dupré equation.", "method": "r²SCAN+rVV10 with PAW at 450 eV, in the DFT code. The learned potential PET-MAD searched for the face's reconstruction and the film's placing, and DFT relaxed the lowest that it found, with the ceramic's lower half held and the film's outer layers rigid. There is no dipole correction. Each material's crystal and surface energy, and an insulator's band edges, were calculated once beforehand, and aren't among this design's timed runs.", "check_against_measurements": {"summary": "No measurement of wetting was found for these crystals, so the values are unchecked. On insulating oxides and halides, the same method's changes were 0.73 J/m² off, against 0.84 for predicting none.", "properties": {}}, "warnings": ["The film is perfectly ordered, and none of its elements is let gather at a face. Its contact angle is only formal."], "caution": "Some of these results are doubtful; see the notes after them.", "work_of_adhesion_J_per_m2": 1.56, "work_to_part_J_per_m2": 1.56, "work_to_part_before_sides_relax_J_per_m2": 2.05, "work_to_part_by_PET_MAD_J_per_m2": 0.99, "given_back_as_sides_relax_J_per_m2": {"film": 0.17, "ceramic": 0.33}, "contact_angle_degrees": 84, "metal_surface_energy_J_per_m2": 1.41, "ceramic_surface_energy_mean_of_both_faces_J_per_m2": 1.71, "first_layer_above_highest_ceramic_atom_angstrom": 1.6, "first_layer_to_nearest_ceramic_atom": {"Au–O": {"least_angstrom": 2.25, "mean_angstrom": 2.62, "film_atoms": 6, "film_atoms_near_the_least": 3, "near_means_within_angstrom": 0.35}, "Au–Ru": {"least_angstrom": 2.99, "mean_angstrom": 3.22, "film_atoms": 6, "film_atoms_near_the_least": 4, "near_means_within_angstrom": 0.35}, "Cu–O": {"least_angstrom": 1.92, "mean_angstrom": 2.22, "film_atoms": 6, "film_atoms_near_the_least": 4, "near_means_within_angstrom": 0.35}, "Cu–Ru": {"least_angstrom": 2.96, "mean_angstrom": 3.0, "film_atoms": 6, "film_atoms_near_the_least": 6, "near_means_within_angstrom": 0.35}}, "in_the_top_angstrom_of_a_cell_of_the_bare_face": "1 O", "area_angstrom2": 78.4, "film_principal_strains": [0.0388, -0.0251], "angle_as_laid_between_film_shortest_in_plane_bond_and_face_shortest_repeat_degrees": 11.5, "k_mesh": [3, 3, 1], "crystals": ["RuO₂ is indexed in P42/mnm, with a = 4.467 Å, c = 3.104 Å, as DFT relaxed it. It started from the Crystallography Open Database's entry 9007541, which PET-MAD relaxed first.", "CuAu is indexed in P4/mmm, with a = 2.845 Å, c = 3.533 Å, as DFT relaxed it. It started from the Crystallography Open Database's entry 9004223, which PET-MAD relaxed first."], "structure_relaxed_by_PET_MAD": {"cell_angstrom": [[-6.317, 6.208, 0.0], [-6.317, -6.208, 0.0], [0.0, 0.0, 28.036]], "elements": ["O", "O", "O", "O", "Ru", "Ru", "Ru", "Ru", "Ru", "Ru", "Ru", "Ru", "O", "O", "O", "O", "O", "O", "O", "O", "O", "O", "O", "O", "O", "O", "O", "O", "Ru", "Ru", "Ru", "Ru", "Ru", "Ru", "Ru", "Ru", "O", "O", "O", "O", "O", "O", "O", "O", "O", "O", "O", "O", "O", "O", "O", "O", "Ru", "Ru", "Ru", "Ru", "Ru", "Ru", "Ru", "Ru", "O", "O", "O", "O", "O", "O", "O", "O", "O", "O", "O", "O", "Cu", "Cu", "Cu", "Cu", "Cu", "Cu", "Au", "Au", "Au", "Au", "Au", "Au", "Cu", "Cu", "Cu", "Cu", "Cu", "Cu", "Au", "Au", "Au", "Au", "Au", "Au", "Cu", "Cu", "Cu", "Cu", "Cu", "Cu", "Au", "Au", "Au", "Au", "Au", "Au", "Cu", "Cu", "Cu", "Cu", "Cu", "Cu", "Au", "Au", "Au", "Au", "Au", "Au"], "positions_angstrom": [[-3.16, 3.102, 5.5], [-3.16, -0.001, 5.5], [-9.477, -0.001, 5.5], [-9.477, 3.102, 5.5], [-6.318, -3.105, 6.749], [-6.318, 6.206, 6.749], [-6.318, -0.002, 6.749], [-6.318, 3.102, 6.749], [-9.477, -1.553, 6.582], [-3.16, 1.551, 6.582], [-9.477, 1.551, 6.582], [-3.16, -1.553, 6.582], [-5.114, 4.654, 6.62], [-5.114, 1.55, 6.62], [-5.114, -4.657, 6.62], [-5.114, -1.553, 6.62], [-7.522, -1.554, 6.62], [-7.522, -4.658, 6.62], [-7.522, 1.55, 6.62], [-7.522, 4.654, 6.62], [-3.159, 3.103, 7.896], [-3.159, -0.001, 7.896], [-9.477, -0.001, 7.896], [-3.159, -3.104, 7.896], [-6.317, -3.104, 8.608], [-0.0, -0.0, 8.608], [-6.317, -0.0, 8.608], [-6.317, 3.104, 8.608], [-3.159, 3.104, 9.824], [-3.159, -0.0, 9.824], [-9.476, -0.0, 9.824], [-3.159, -3.104, 9.824], [-6.317, -1.552, 9.824], [-6.317, -4.656, 9.824], [-6.317, 1.552, 9.824], [-6.317, 4.656, 9.824], [-8.246, -1.552, 9.824], [-1.929, 1.552, 9.824], [-8.246, 1.552, 9.824], [-1.929, -1.552, 9.824], [-10.705, -1.552, 9.824], [-4.388, 1.552, 9.824], [-10.705, 1.552, 9.824], [-4.388, -1.552, 9.824], [-6.318, -3.111, 11.074], [0.016, 0.008, 11.069], [-6.315, 0.009, 11.074], [-6.331, 3.097, 11.067], [-3.136, 3.087, 11.744], [-3.177, 0.018, 11.743], [-9.475, 0.019, 11.77], [-3.156, -3.122, 11.769], [-6.319, -3.11, 13.015], [0.002, -0.018, 13.004], [-6.314, 0.01, 13.013], [-6.321, 3.122, 13.002], [-9.457, -1.561, 12.943], [-3.16, 1.551, 12.962], [-9.478, 1.552, 13.026], [-3.178, -1.539, 12.942], [-5.079, 4.64, 12.989], [-5.102, 1.581, 13.042], [-5.106, -4.661, 13.098], [-5.111, -1.55, 13.002], [-7.525, -1.548, 13.008], [-7.535, -4.682, 13.045], [-7.533, 1.56, 13.1], [-7.558, 4.672, 12.994], [-2.98, 3.094, 14.238], [-3.327, 0.009, 14.232], [-9.5, -0.087, 14.216], [-9.478, 3.197, 14.218], [-10.994, 6.221, 15.686], [-14.188, 3.073, 15.628], [-8.908, 4.03, 15.901], [-12.034, 0.976, 15.816], [-6.802, 2.087, 15.784], [-10.049, -0.907, 15.902], [-11.678, 3.557, 15.84], [-14.561, 0.455, 16.045], [-9.387, 1.551, 16.248], [-12.623, -1.574, 15.707], [-13.518, 5.738, 15.849], [-16.911, 2.664, 16.066], [-12.516, 4.731, 18.101], [-15.675, 1.621, 18.147], [-10.505, 2.739, 18.172], [-13.516, -0.484, 18.148], [-8.215, 0.511, 18.195], [-11.518, -2.454, 18.156], [-9.878, 5.26, 18.052], [-13.09, 2.154, 18.03], [-7.769, 3.169, 18.116], [-10.928, 0.11, 18.158], [-11.945, 7.32, 18.046], [-15.144, 4.203, 18.02], [-10.711, 6.514, 20.32], [-13.87, 3.41, 20.32], [-8.606, 4.445, 20.32], [-11.764, 1.341, 20.32], [-6.5, 2.376, 20.32], [-9.658, -0.728, 20.32], [-11.238, 3.928, 20.32], [-14.396, 0.824, 20.32], [-9.132, 1.858, 20.32], [-12.29, -1.245, 20.32], [-13.343, 5.997, 20.32], [-16.502, 2.893, 20.32], [-11.954, 5.293, 22.536], [-15.113, 2.189, 22.536], [-9.848, 3.224, 22.536], [-13.007, 0.12, 22.536], [-7.742, 1.155, 22.536], [-10.901, -1.949, 22.536], [-9.322, 5.81, 22.536], [-12.48, 2.706, 22.536], [-7.216, 3.741, 22.536], [-10.375, 0.637, 22.536], [-11.428, 7.879, 22.536], [-14.586, 4.776, 22.536]]}, "structure_relaxed_by_DFT": {"cell_angstrom": [[-6.317, 6.208, 0.0], [-6.317, -6.208, 0.0], [0.0, 0.0, 28.036]], "elements": ["O", "O", "O", "O", "Ru", "Ru", "Ru", "Ru", "Ru", "Ru", "Ru", "Ru", "O", "O", "O", "O", "O", "O", "O", "O", "O", "O", "O", "O", "O", "O", "O", "O", "Ru", "Ru", "Ru", "Ru", "Ru", "Ru", "Ru", "Ru", "O", "O", "O", "O", "O", "O", "O", "O", "O", "O", "O", "O", "O", "O", "O", "O", "Ru", "Ru", "Ru", "Ru", "Ru", "Ru", "Ru", "Ru", "O", "O", "O", "O", "O", "O", "O", "O", "O", "O", "O", "O", "Cu", "Cu", "Cu", "Cu", "Cu", "Cu", "Au", "Au", "Au", "Au", "Au", "Au", "Cu", "Cu", "Cu", "Cu", "Cu", "Cu", "Au", "Au", "Au", "Au", "Au", "Au", "Cu", "Cu", "Cu", "Cu", "Cu", "Cu", "Au", "Au", "Au", "Au", "Au", "Au", "Cu", "Cu", "Cu", "Cu", "Cu", "Cu", "Au", "Au", "Au", "Au", "Au", "Au"], "positions_angstrom": [[-3.16, 3.102, 5.5], [-3.16, -0.001, 5.5], [-9.477, -0.001, 5.5], [-9.477, 3.102, 5.5], [-6.318, -3.105, 6.749], [-6.318, 6.206, 6.749], [-6.318, -0.002, 6.749], [-6.318, 3.102, 6.749], [-9.477, -1.553, 6.582], [-3.16, 1.551, 6.582], [-9.477, 1.551, 6.582], [-3.16, -1.553, 6.582], [-5.114, 4.654, 6.62], [-5.114, 1.55, 6.62], [-5.114, -4.657, 6.62], [-5.114, -1.553, 6.62], [-7.522, -1.554, 6.62], [-7.522, -4.658, 6.62], [-7.522, 1.55, 6.62], [-7.522, 4.654, 6.62], [-3.159, 3.103, 7.896], [-3.159, -0.001, 7.896], [-9.477, -0.001, 7.896], [-3.159, -3.104, 7.896], [-6.317, -3.104, 8.608], [-0.0, -0.0, 8.608], [-6.317, -0.0, 8.608], [-6.317, 3.104, 8.608], [-3.159, 3.104, 9.824], [-3.159, 0.0, 9.824], [-9.476, 0.0, 9.824], [-3.159, -3.104, 9.824], [-6.317, -1.552, 9.824], [-6.317, -4.656, 9.824], [-6.317, 1.552, 9.824], [-6.317, 4.656, 9.824], [-8.246, -1.552, 9.824], [-1.929, 1.552, 9.824], [-8.246, 1.552, 9.824], [-1.929, -1.552, 9.824], [-10.705, -1.552, 9.824], [-4.388, 1.552, 9.824], [-10.705, 1.552, 9.824], [-4.388, -1.552, 9.824], [-6.316, -3.11, 11.06], [0.009, 0.006, 11.061], [-6.315, 0.009, 11.063], [-6.323, 3.098, 11.058], [-3.132, 3.096, 11.715], [-3.176, 0.015, 11.716], [-9.468, 0.017, 11.734], [-3.16, -3.113, 11.735], [-6.309, -3.104, 12.996], [0.003, -0.021, 12.991], [-6.311, 0.013, 13.003], [-6.308, 3.136, 12.984], [-9.446, -1.559, 12.926], [-3.151, 1.556, 12.934], [-9.471, 1.556, 12.965], [-3.175, -1.534, 12.927], [-5.054, 4.646, 12.981], [-5.088, 1.586, 13.022], [-5.09, -4.666, 13.076], [-5.095, -1.544, 12.988], [-7.526, -1.546, 12.987], [-7.531, -4.678, 13.018], [-7.534, 1.575, 13.075], [-7.567, 4.673, 12.984], [-2.986, 3.09, 14.206], [-3.295, 0.021, 14.207], [-9.467, -0.063, 14.171], [-9.484, 3.178, 14.18], [-11.013, 6.262, 15.589], [-14.178, 3.05, 15.565], [-8.855, 4.001, 15.803], [-12.023, 1.004, 15.716], [-6.822, 2.086, 15.701], [-10.008, -0.888, 15.817], [-11.661, 3.591, 15.799], [-14.548, 0.42, 15.973], [-9.408, 1.559, 16.197], [-12.584, -1.558, 15.756], [-13.529, 5.722, 15.81], [-16.929, 2.681, 15.994], [-12.563, 4.681, 18.048], [-15.716, 1.572, 18.05], [-10.562, 2.7, 18.103], [-13.562, -0.524, 18.087], [-8.255, 0.455, 18.114], [-11.559, -2.511, 18.091], [-9.915, 5.221, 17.922], [-13.131, 2.112, 17.912], [-7.808, 3.13, 18.031], [-10.96, 0.07, 18.052], [-11.98, 7.274, 17.935], [-15.19, 4.156, 17.911], [-10.698, 6.528, 20.204], [-13.857, 3.424, 20.204], [-8.592, 4.459, 20.204], [-11.751, 1.355, 20.204], [-6.487, 2.389, 20.204], [-9.645, -0.714, 20.204], [-11.224, 3.941, 20.204], [-14.383, 0.838, 20.204], [-9.119, 1.872, 20.204], [-12.277, -1.232, 20.204], [-13.33, 6.01, 20.204], [-16.489, 2.907, 20.204], [-11.941, 5.307, 22.42], [-15.099, 2.203, 22.42], [-9.835, 3.238, 22.42], [-12.994, 0.134, 22.42], [-7.729, 1.168, 22.42], [-10.888, -1.936, 22.42], [-9.309, 5.824, 22.42], [-12.467, 2.72, 22.42], [-7.203, 3.755, 22.42], [-10.361, 0.651, 22.42], [-11.414, 7.893, 22.42], [-14.573, 4.789, 22.42]]}, "notes_on_the_results": {"known_limit": "There is no Hubbard U, and no spin unless the metal is a magnet, so the oxide's metal ions at the cut face may be poorly described. "}, "run_times": ["search of a film's placings with PET-MAD (120 atoms): 94 s on 16 vCPUs (AMD EPYC).", "r²SCAN+rVV10 relaxation of a slab, 5 runs (48 to 120 atoms): 48 to 342 s each on 16 vCPUs (AMD EPYC, Intel Xeon)."]}